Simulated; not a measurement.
{"formula": "Sc4MoRu5", "space_group": "P4/mmm", "property": "Mössbauer parameters", "of": {"nucleus": "99Ru"}, "method": {"name": "r²SCAN", "program": "dft", "known_error": "In our tests its isomer shifts missed 11 measured ones by 0.06 mm/s on average, of a range of 1.9."}, "notes": ["The parameters are for atoms at rest. Velocities are for the γ ray of 89.4 keV. The coupling is eQVzz, for the excited level's tabulated quadrupole moment Q of +231 mb (Stone, IAEA, INDC(NDS)-0833, 2021). A site's number counts its element's sites in the structure's order.", "The isomer shift is against Ru metal, from the density at the nucleus by a straight line that is fitted to the measured shifts of 11 sites. Four of those are complex ions, which we calculated in salts of our own choice. We haven't compared this nucleus's calculated couplings with measured ones."], "structure": {"cell": {"a": 3.155, "c": 16.035}, "sites": [["Sc", "2g", 0, 0, 0.2023], ["Sc", "2g", 0, 0, 0.4001], ["Mo", "1a", 0, 0, 0], ["Ru", "1d", 0.5, 0.5, 0.5], ["Ru", "2h", 0.5, 0.5, 0.0915], ["Ru", "2h", 0.5, 0.5, 0.2968]], "relaxed_in": "r²SCAN", "starting_structure": "a calculated one from the Alexandria database"}, "values": {"sites": {"Ru1": {"isomer_shift_mm_per_s": -0.11, "quadrupole_coupling_mm_per_s": -0.1, "Vzz_1e21_V_per_m2": -1.27, "asymmetry": 0, "Vzz_axis": "along c"}, "Ru2": {"isomer_shift_mm_per_s": -0.04, "quadrupole_coupling_mm_per_s": -0.39, "Vzz_1e21_V_per_m2": -4.98, "asymmetry": 0, "Vzz_axis": "along c (towards a neighbouring Ru)"}, "Ru3": {"isomer_shift_mm_per_s": -0.09, "quadrupole_coupling_mm_per_s": 0.08, "Vzz_1e21_V_per_m2": 1.04, "asymmetry": 0, "Vzz_axis": "along c"}}, "mean_isomer_shift_mm_per_s": -0.08}, "ground_state": {"method": "r²SCAN", "program": "dft", "energy_above_hull_meV_per_atom": 58, "magnetic_order": "none"}, "notes_on_the_results": {"notes": ["At Ru1, a coarser mesh of k-points changes the quadrupole coupling by 0.01 mm/s.", "By Löwdin's projections, Ru1's d orbitals hold 7.61 electrons, and dxy + dx²−y² − (dxz + dyz)/2 − dz² is +0.02, with z along the axis of Vzz; Ru2's d orbitals hold 7.35 electrons, and dxy + dx²−y² − (dxz + dyz)/2 − dz² is −0.10, with z along the axis of Vzz; Ru3's d orbitals hold 7.61 electrons, and dxy + dx²−y² − (dxz + dyz)/2 − dz² is +0.02, with z along the axis of Vzz. These counts move charge from anions to cations, so they compare only between sites with like neighbours, and to about 0.03 electron. A positive imbalance makes Vzz more positive, but uneven p orbitals, which aren't counted, often outweigh it."]}, "run_times": {"this_property": ["r²SCAN single point with electric field gradients (10 atoms, 2,592 k-points): 17 s on 16 vCPUs (AMD EPYC).", "r²SCAN single point with electric field gradients (10 atoms, 1,176 k-points): 18 s on 4 vCPUs (AMD EPYC).", "r²SCAN single point (10 atoms, 576 k-points): 27 s on 4 vCPUs (AMD EPYC).", "Together these used 7.5 vCPU-minutes."]}}